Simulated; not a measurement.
{"series": "dissociative adsorption, as the face changes (reaction: Si₂H₆(g) → SiH₃* + SiH₃*; crystal: Si; cover of the other sites: none; at whichever two nearby dimer atoms give the lowest path (bare Si and bare Si))", "what_changes": "the face", "about": "These values are gathered from the members' own records, and the series may have further members that aren't given here. A pair of members is compared in the methods that have both. The methods disagree on it if two put it in opposite orders, each by more than any stated margin, and it's otherwise too close to tell if one is within that margin. Signs are counted likewise. A percentage is null where the mean size is within the margin. Agreement between methods doesn't show that they're right.", "quantities": [{"quantity": "the adsorption energy, in eV", "methods_and_checks": ["Plane-wave PAW DFT on slabs in the DFT code, with no zero-point terms. A learned potential proposed the structures, r²SCAN+rVV10 converged them, and any other method is a single point on those. This sort of step missed our check against measurements. Against 3 measured activation energies of hydrides' and HCl's sticking on Si(001) and Ge(001), with zero-point terms added and the lowest of our mechanisms for each, r²SCAN+rVV10 was off by 0.33 eV on average (98% of their mean size), and too low in each. On the same structures the error was 0.26 eV (77%) in HSE06-D3(BJ), 0.21 eV (62%) in rev-vdW-DF2, 0.19 eV (57%) in RPBE. An apparent activation energy of sticking is only a rough measure of the saddle's energy from the gas. RPBE has no dispersion term, so can put a state that dispersion binds, as it does a large adsorbed molecule, far too high. The methods' agreement is therefore also counted without it."], "members": [{"member": "(001)-2×1", "note": "Its own record lists a doubt.", "r²SCAN+rVV10": -0.63, "HSE06-D3(BJ)": -0.83, "rev-vdW-DF2": -0.6, "RPBE": 0.14}, {"member": "(001)-2×1 in a cell of four dimers", "note": "Its own record lists a doubt.", "r²SCAN+rVV10": -0.63, "HSE06-D3(BJ)": -0.83, "rev-vdW-DF2": -0.6, "RPBE": 0.14}], "agreement": {"margin": 0.03, "all methods but RPBE": {"on_each_member's_sign": {"agree": 2, "disagree": 0}, "on_each_pair's_order": {"agree": 0, "disagree": 0, "too_close_to_tell": 1}}, "all methods": {"on_each_member's_sign": {"agree": 0, "disagree": 2}, "on_each_pair's_order": {"agree": 0, "disagree": 0, "too_close_to_tell": 1}}, "HSE06-D3(BJ) against r²SCAN+rVV10": {"on_each_member's_sign": {"agree": 2, "disagree": 0}, "on_each_pair's_order": {"agree": 0, "disagree": 0, "too_close_to_tell": 1}, "mean_difference": -0.2, "mean_absolute_difference_as_percent_of_the_mean_size": 31.7, "mean_absolute_difference_in_changes_between_members_as_percent_of_their_mean_size": null}, "rev-vdW-DF2 against r²SCAN+rVV10": {"on_each_member's_sign": {"agree": 2, "disagree": 0}, "on_each_pair's_order": {"agree": 0, "disagree": 0, "too_close_to_tell": 1}, "mean_difference": 0.03, "mean_absolute_difference_as_percent_of_the_mean_size": 4.8, "mean_absolute_difference_in_changes_between_members_as_percent_of_their_mean_size": null}, "RPBE against r²SCAN+rVV10": {"on_each_member's_sign": {"agree": 0, "disagree": 2}, "on_each_pair's_order": {"agree": 0, "disagree": 0, "too_close_to_tell": 1}, "mean_difference": 0.77, "mean_absolute_difference_as_percent_of_the_mean_size": 122.2, "mean_absolute_difference_in_changes_between_members_as_percent_of_their_mean_size": null}}}, {"quantity": "the reaction energy, in eV", "methods_and_checks": ["Plane-wave PAW DFT on slabs in the DFT code, with no zero-point terms. A learned potential proposed the structures, r²SCAN+rVV10 converged them, and any other method is a single point on those. This sort of step missed our check against measurements. Against 3 measured activation energies of hydrides' and HCl's sticking on Si(001) and Ge(001), with zero-point terms added and the lowest of our mechanisms for each, r²SCAN+rVV10 was off by 0.33 eV on average (98% of their mean size), and too low in each. On the same structures the error was 0.26 eV (77%) in HSE06-D3(BJ), 0.21 eV (62%) in rev-vdW-DF2, 0.19 eV (57%) in RPBE. An apparent activation energy of sticking is only a rough measure of the saddle's energy from the gas. RPBE has no dispersion term, so can put a state that dispersion binds, as it does a large adsorbed molecule, far too high. The methods' agreement is therefore also counted without it."], "members": [{"member": "(001)-2×1", "note": "Its own record lists a doubt.", "r²SCAN+rVV10": -2.56, "HSE06-D3(BJ)": -2.72, "rev-vdW-DF2": -2.36, "RPBE": -1.76}, {"member": "(001)-2×1 in a cell of four dimers", "note": "Its own record lists a doubt.", "r²SCAN+rVV10": -2.58, "HSE06-D3(BJ)": -2.74, "rev-vdW-DF2": -2.37, "RPBE": -1.77}], "agreement": {"margin": 0.03, "all methods but RPBE": {"on_each_member's_sign": {"agree": 2, "disagree": 0}, "on_each_pair's_order": {"agree": 0, "disagree": 0, "too_close_to_tell": 1}}, "all methods": {"on_each_member's_sign": {"agree": 2, "disagree": 0}, "on_each_pair's_order": {"agree": 0, "disagree": 0, "too_close_to_tell": 1}}, "HSE06-D3(BJ) against r²SCAN+rVV10": {"on_each_member's_sign": {"agree": 2, "disagree": 0}, "on_each_pair's_order": {"agree": 0, "disagree": 0, "too_close_to_tell": 1}, "mean_difference": -0.16, "mean_absolute_difference_as_percent_of_the_mean_size": 6.2, "mean_absolute_difference_in_changes_between_members_as_percent_of_their_mean_size": null}, "rev-vdW-DF2 against r²SCAN+rVV10": {"on_each_member's_sign": {"agree": 2, "disagree": 0}, "on_each_pair's_order": {"agree": 0, "disagree": 0, "too_close_to_tell": 1}, "mean_difference": 0.205, "mean_absolute_difference_as_percent_of_the_mean_size": 8.0, "mean_absolute_difference_in_changes_between_members_as_percent_of_their_mean_size": null}, "RPBE against r²SCAN+rVV10": {"on_each_member's_sign": {"agree": 2, "disagree": 0}, "on_each_pair's_order": {"agree": 0, "disagree": 0, "too_close_to_tell": 1}, "mean_difference": 0.805, "mean_absolute_difference_as_percent_of_the_mean_size": 31.3, "mean_absolute_difference_in_changes_between_members_as_percent_of_their_mean_size": null}}}]}